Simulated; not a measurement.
{"formula": "NaCoAsCl6", "space_group": "P312", "property": "effective masses", "method": {"name": "r²SCAN+U without spin–orbit coupling or phonons, as the bare bands' conductivity masses, averaged over each edge's carriers at 300 K", "program": "The DFT code and BoltzTraP2 26.3.1"}, "notes": ["A carrier's mass is the harmonic mean over directions.", "The distance to the next band is the least at one k-point, among the states within 0.1 eV of the edge.", "The moments are held in their order, which a real crystal may have lost at 300 K. Another order, even of nearly the same energy, can halve or double a heavy mass.", "Values are capped at 50 mₑ. A heavier mass is only rough, and the interpolation's noise can make it far too light.", "These masses can depend strongly on the U, and with the same U two codes differed by a quarter in one of our tests. Real carriers in such a crystal may hop as small polarons, which are left out.", "The remaining notes are on the crystal's structure and ground state.", "In our tests on five chlorides and bromides, the gap in r²SCAN with a U was up to 1.5 eV too narrow.", "r²SCAN+U can choose the wrong magnetic order, or give one to a crystal that really has none."], "caution": "Some of these results are doubtful; see the notes after them.", "structure": {"cell": {"a": 6.379, "c": 6.124}, "sites": [["Na", "1a", 0, 0, 0], ["Co", "1d", "1/3", "2/3", 0.5], ["As", "1f", "2/3", "1/3", 0.5], ["Cl", "6l", 0.0058, 0.3608, 0.7278]], "relaxed_in": "r²SCAN+U (U = 2.3 eV on Co)", "starting_structure": "a calculated one from the Alexandria database"}, "values": {"electron_mass_mₑ": 25, "electron_masses_by_direction_mₑ": {"in the ab plane": 17, "along c": "over 50"}, "electron_density_of_states_mass_mₑ": 15, "effective_density_of_conduction_states_at_300_K_per_cm3": 1.5e+21, "distance_to_the_next_conduction_band_of_its_spin_eV": 0.58, "hole_mass_mₑ": 5.2, "hole_masses_by_direction_mₑ": {"in the ab plane": 5.3, "along c": 5.1}, "hole_density_of_states_mass_mₑ": 5.9, "effective_density_of_valence_states_at_300_K_per_cm3": 3.6e+20, "distance_to_the_next_valence_band_of_its_spin_eV": 0.09}, "ground_state": {"method": "r²SCAN+U", "program": "dft", "energy_above_hull_meV_per_atom": 59, "magnetic_order": "antiferromagnetic", "kind_of_order_is_decided_in_this_method": false}, "notes_on_the_results": {"notes": ["Electrons: 16.7 mₑ in the ab plane and 4600 along c, with a harmonic mean of 24.9. Their density-of-states mass, with all bands and valleys, is 15.2 mₑ. At the edge's own wavevector, the next band of its spin lies 0.70 eV higher. Among the states within 0.1 eV of the edge, that vertical distance falls to about 0.58 eV.", "The magnetic cell is twice as large as the crystal's primitive cell. That folds the bands, so the next band can be the same one, brought from another wavevector.", "The remaining notes are on the crystal's structure and ground state.", "The magnetic order is undecided, since the lowest states are too close to rank with confidence.", "The gap depends on the order: in r²SCAN+U and on the same k-points, another state, with a net moment of 3.0 μB per formula unit, has a gap that is 0.07 eV narrower."], "on_the_method": {"known_error": "We have no test on magnets or on bands as narrow as its electrons' and holes', whose masses depend strongly on the functional and the U, and whose real carriers often hop as small polarons."}}, "run_times": {"this_property": ["r²SCAN+U single point with band energies, 5 runs (18 atoms, 108 k-points, spin-polarised): from 7 s (bands at 2 k-points) to 80 s (bands at 320 k-points) on 16 vCPUs (AMD EPYC), summing to 3.2 min.", "BoltzTraP2, band interpolation and Boltzmann transport (18 atoms, 6 bands, 119 irreducible k-points): 3 s on 4 vCPUs (Intel Xeon).", "Together these used 51 vCPU-minutes."]}}